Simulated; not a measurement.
{"formula": "Mg2Ga2Se3S2", "space_group": "P-3m1", "property": "surface energy and band edges", "of": {"face": "(0 0 0 1)", "termination": "Se, with Ga at 1.10 Å beneath it as cut"}, "method": {"name": "r²SCAN+rVV10 on a slab, with HSE06 for the band edges that are marked so", "program": "dft", "known_error": "In our tests on ten faces, ionisation energies were on average 0.4 eV off in HSE06 and 0.8 in r²SCAN, and up to 1.1 and 1.7 too low (MgO), and seven faces' affinities 0.3 and 0.4 eV off on average, and up to 0.9 and 1.2; the surface energy is untested."}, "notes": ["Layers, chains or molecules can stay where the learned potential left them, with forces under the limit, so the outer atoms' moves are unsure.", "The cut breaks no bond between nearest neighbours.", "The slab is bare and stoichiometric. A learned potential (PET-OMat) chose its cut and starting positions, from which r²SCAN+rVV10 relaxed it, with its middle held. A reconstruction may have been missed.", "The remaining notes are on the crystal's structure and ground state.", "The gap in r²SCAN+rVV10 is typically 20 to 30% too narrow, by our tests."], "values": {"surface_energy_J_per_m2": 0.13, "cleavage_energy_meV_per_A2": 15.9, "ionisation_energy_eV": 5.13, "electron_affinity_eV": 3.97, "ionisation_energy_hse06_eV": 5.34, "electron_affinity_hse06_eV": 3.75, "gap_at_face_eV": 1.17, "tensile_surface_stress_averaged_over_directions_N_per_m": 0.0, "outer_atoms_move_out_from_slab_middle_A": {"Se": 0.0}}, "structure": {"cell": {"a": 3.82, "c": 15.666}, "sites": [["Mg", "2d", "1/3", "2/3", 0.1025], ["Ga", "2d", "1/3", "2/3", 0.6757], ["Se", "1a", 0, 0, 0], ["Se", "2d", "1/3", "2/3", 0.3948], ["S", "2d", "1/3", "2/3", 0.8153]], "relaxed_in": "r²SCAN+rVV10", "starting_structure": "a calculated one, made by putting other elements into a structure from the Materials Project or the Crystallography Open Database and relaxing it with the learned potential PET-OMat", "slab": {"atoms": 18, "thickness_A": 31.3, "surface_cell": {"a": 3.82, "b": 3.82, "gamma": 120.0}}}, "ground_state": {"method": "r²SCAN+rVV10", "program": "dft", "energy_above_hull_meV_per_atom": 4, "magnetic_order": "none"}, "run_times": {"this_property": ["The learned potential PET-OMat, first guess at the structure, which DFT may not use (9 atoms): 11 s on 4 vCPUs (AMD EPYC).", "The learned potential PET-OMat, screening and relaxations of candidate slabs (at most 128 atoms, 14 faces): 2.4 min on 16 vCPUs (Intel Xeon).", "r²SCAN+rVV10 relaxation in a fixed cell (9 atoms, 25 k-points, cell with vacuum, 2 steps): 10 s on 4 vCPUs (Intel Xeon Platinum 8488C).", "r²SCAN+rVV10 relaxation in a fixed cell (18 atoms, 25 k-points, cell with vacuum, 2 steps): 7 s on 16 vCPUs (Intel Xeon).", "r²SCAN+rVV10 single point, 4 runs: from 4 s (9 atoms, 36 k-points, cell with vacuum) to 14 s (18 atoms, 36 k-points, cell with vacuum) on 4 vCPUs, summing to 29 s.", "r²SCAN+rVV10 single point with band energies (18 atoms, 36 k-points, bands at 16 k-points, cell with vacuum): 12 s on 16 vCPUs (AMD EPYC).", "r²SCAN+rVV10 single point with band energies, 2 runs (9 atoms, bands at 1 k-point): 6 s (36 k-points) and 8 s (98 k-points) on 4 vCPUs (AMD EPYC).", "HSE06 single point with band energies (9 atoms, 98 k-points, bands at 1 k-point): 24 s on 16 vCPUs (AMD EPYC).", "HSE06 single point (9 atoms, 16 k-points, cell with vacuum): 10 s on 16 vCPUs (AMD EPYC).", "Together these used 56 vCPU-minutes."]}}